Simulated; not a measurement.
{"formula": "Y6Ni13Al4", "space_group": "Im-3m", "property": "electric field gradients and quadrupole couplings", "method": {"name": "r²SCAN", "program": "our DFT code", "known_error": "In our tests on 74 crystals, 83 quadrupole couplings of various elements lay typically 10% from the measured ones, and within 25% four times in five, though small ones can be far off."}, "notes": ["The gradients are for atoms at rest. Vzz is the tensor's principal value of largest size. A coupling is the size of eQVzz/h, for the isotope's tabulated quadrupole moment Q (Stone, IAEA, INDC(NDS)-0833, 2021). A site's number counts its element's sites in the structure's order."], "caution": "Some of these results are doubtful; see the notes after them.", "values": {"sites": {"Y": {"Vzz_1e21_V_per_m2": 3.37, "asymmetry": 0.0}, "Ni1": {"Vzz_1e21_V_per_m2": 0.0}, "Ni2": {"Vzz_1e21_V_per_m2": -3.14, "asymmetry": 0.49, "isotope": "61Ni", "quadrupole_coupling_size_MHz": 12.3, "highest_NQR_line_MHz": 6.39}, "Al": {"Vzz_1e21_V_per_m2": 3.44, "asymmetry": 0.0, "Vzz_axis": "along ⟨111⟩", "isotope": "27Al", "quadrupole_coupling_size_MHz": 12.2, "highest_NQR_line_MHz": 3.66}}}, "structure": {"cell": {"a": 8.935}, "sites": [["Y", "12e", 0.2995, 0, 0], ["Ni", "2a", 0, 0, 0], ["Ni", "24h", 0, 0.3311, 0.3311], ["Al", "8c", 0.25, 0.25, 0.25]], "relaxed_in": "r²SCAN", "starting_structure": "a guess, made by putting other elements into another crystal's structure, and relaxing or resizing it with learned potentials"}, "ground_state": {"method": "r²SCAN", "program": "our DFT code", "energy_above_hull_meV_per_atom": 9, "magnetic_order": "none"}, "notes_on_the_results": {"notes": ["Among the atoms of Al, Vzz lies along 4 different directions.", "By Löwdin's projections, Al's p orbital along the axis of Vzz holds 0.79 electrons, and the two across it 0.89 each on average. These counts move charge from anions to cations, so they compare only between sites with like neighbours, and to about 0.03 electron. In our tests an imbalance of under 0.2 electron followed the gradient poorly.", "The gradient at Ni2 is less sure than the known error says. In our repeats of gradients over 0.3 × 10²¹ V/m² that passed our other checks, our DFT code's and VASP's sizes differed by over a quarter at 17 of 48 sites of Ni and 12 of 44 of Ir, against 4% of all others.", "At Y and Ni2, a coarser mesh of k-points may change the gradient by up to a quarter, or by 0.04 × 10²¹ V/m² where it is small."]}, "run_times": {"this_property": ["Our DFT code, r²SCAN single point with electric field gradients, 2 runs (23 atoms): 8 s (7×7×7 k-mesh) and 23 s (500 k-points) on 16 vCPUs (Intel Xeon).", "Our DFT code, r²SCAN single point (23 atoms, 7×7×7 k-mesh): 27 s on 16 vCPUs (Intel Xeon).", "Together these used 15 vCPU-minutes."]}}